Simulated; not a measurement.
{"formula": "Na4GaCl5", "space_group": "C2/m", "property": "orbital make-up of the electronic states", "method": {"name": "r²SCAN, with Löwdin's projections of the states", "program": "our DFT code", "known_error": "In our tests on 61 crystals, our DFT code and VASP agreed within 0.05 eV on a centre and 1 point on a share nine times in ten, but another choice of orbitals often changes a share by 10 to 60% of itself, and typically moves a centre by 0.1 eV, or by 0.3 for an early metal's d and 0.7 for a metal's p."}, "notes": ["Our DFT code projects the states on free atoms' orbitals, made orthogonal by Löwdin's method, and our own script averages over energy, so counts and shares are approximate.", "A shell's centre is the mean energy of the middle 80% of its filled states, over all its element's atoms, and its marks are the means around their 10% and 90% points. Its count includes its share of the bonds, so a formally empty shell has one too.", "Energies are from the valence-band top, and states are counted down to −17 eV. A shell may have gaps between its marks, so its centre is a mean and needn't be a level. Weight in a distant band can pull a mark far out, and the centre too.", "The shares of the highest filled and the lowest empty state are means over any states that are degenerate with them. Those within 0.3 eV can differ, since a flatter band nearby can outweigh that state.", "The rest of the states lies in shells that aren't named, such as most elements' outer s, or in no orbital, as between the atoms. Most metals' empty p shells aren't projected on, so their neighbours' counts and shares take in part of that weight.", "The remaining notes are on the crystal's structure and ground state.", "The gap of a halide in r²SCAN is typically 25 to 35% too narrow, by our tests."], "structure": {"cell": {"a": 13.43, "b": 4.008, "c": 9.946, "beta": 119.77}, "sites": [["Na", "4i", 0.2034, 0, 0.7949], ["Na", "4i", 0.404, 0, 0.6013], ["Ga", "2a", 0, 0, 0], ["Cl", "2c", 0, 0, 0.5], ["Cl", "4i", 0.204, 0, 0.3115], ["Cl", "4i", 0.3914, 0, 0.1091]], "relaxed_in": "r²SCAN", "starting_structure": "a calculated one from the Alexandria database"}, "values": {"filled_shells": {"Ga 4s": {"electrons_per_atom": 1.9, "centre_eV": -2.51, "lower_mark_eV": -4.7, "upper_mark_eV": -0.1}, "Ga 4p": {"electrons_per_atom": 0.9, "centre_eV": null, "lower_mark_eV": null, "upper_mark_eV": -2.3}, "Cl 3p": {"electrons_per_atom": 5.7, "centre_eV": -2.39, "lower_mark_eV": -3.3, "upper_mark_eV": -1.7}}, "shares_within_0.3_eV_of_the_valence_band_top_percent": {"Cl 3p": 52, "Ga 4s": 45, "the rest": 3}, "shares_within_0.3_eV_of_the_conduction_band_bottom_percent": {"Ga 4p": 74, "Cl 3p": 14, "the rest": 12}, "shares_of_the_highest_filled_state_percent": {"Cl 3p": 56, "Ga 4s": 42, "the rest": 3}, "shares_of_the_lowest_empty_state_percent": {"Ga 4p": 75, "Cl 3p": 14, "the rest": 10}}, "ground_state": {"method": "r²SCAN", "program": "our DFT code", "energy_above_hull_meV_per_atom": 68, "magnetic_order": "none"}, "notes_on_the_results": {"notes": ["Part of Ga 4p lies far down, among the s bands, which pull its lower mark down to −14.5 eV, and can pull its centre too, which comes out at −4.79 eV, so neither is given as a value."]}, "run_times": {"this_property": ["Our DFT code, r²SCAN single point with density of states (10 atoms, 7×7×7 k-mesh, 15×15×15 k-mesh for the density of states): 97 s on 16 vCPUs (Intel Xeon)."]}}